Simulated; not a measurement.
{"formula": "CaAgInF6", "space_group": "P4_2nm", "property": "large polarons", "method": {"name": "r²SCAN, by Fröhlich's model and Feynman's solution of it, from the band masses, the Born charges and the vibrations at Γ", "program": "dft", "known_error": "In our tests on six simple semiconductors and halides, the electrons' coupling lay within 20% of the value that follows from measurements in five (listed by Devreese, arXiv:cond-mat/0004497) and was half of it in CuCl (whose measured phonon we took from memory), and holes, edges of d or f bands and compounds of Pb, Bi or Po weren't tested."}, "notes": ["Spin–orbit coupling is left out. Where an edge is made of the levels of In, other than s levels, it can change that carrier's mass severalfold, and the other values change with the mass.", "Masses are in electron masses, at the polar phonons' energy from each band edge, and α is the Fröhlich coupling. The model leaves out short-range forces, which can trap a carrier whatever its α.", "The remaining notes are on the crystal's structure and ground state.", "r²SCAN puts Cu's and Ag's filled d levels too high, so such a compound's gap is typically 1 to 2 eV too narrow, and can close."], "caution": "Some of these results are doubtful; see the notes after them.", "structure": {"cell": {"a": 5.205, "c": 10.516}, "sites": [["Ag", "2a", 0, 0, 0], ["Ca", "2a", 0, 0, 0.3303], ["In", "2a", 0, 0, 0.6659], ["F", "4c", 0.1777, 0.1777, 0.51], ["F", "4c", 0.1974, 0.1974, 0.8078], ["F", "4c", 0.2182, 0.2182, 0.179]], "relaxed_in": "r²SCAN", "starting_structure": "a calculated one from the Alexandria database"}, "values": {"electron_frohlich_coupling": 3.96, "electron_polaron_binding_meV": 172, "electron_polaron_mass_m_e": 1.4, "hole_frohlich_coupling": null, "hole_polaron_binding_meV": null, "hole_polaron_mass_m_e": null, "mean_longitudinal_polar_phonon_meV": 41}, "ground_state": {"method": "r²SCAN", "program": "dft", "energy_above_hull_meV_per_atom": 37, "magnetic_order": "none"}, "notes_on_the_results": {"notes": ["ε∞ is 2.29 and ε₀ is 6.47, and 1/ε∞ − 1/ε₀, as a mean over directions, is 0.282. The longitudinal polar modes that screen most lie between 15 and 64 meV. One mean stands for them only roughly.", "Electrons, at Γ: the conductivity mass is 0.55, and α uses ⟨√m⟩² = 0.55. Summed over the polar modes, α is 3.96, and with a mean phonon of 41 meV the length √(ħ/2mω) is 12.9 Å. The polaron is bound by 172 meV, and its mass is 1.4.", "Holes, at R: their bands are flat in some direction, so they have no mass, and the model doesn't apply.", "The lowest vibration at Γ, at 15 cm⁻¹, is too near zero to tell whether the crystal would distort."]}, "run_times": {"this_property": ["r²SCAN DFPT Γ-point phonons, permittivity and Born charges with their ground state (18 atoms, 75 k-points, further k-points of its own for the field's response): 1.8 min on 16 vCPUs (AMD EPYC).", "r²SCAN single point with band energies, 2 runs (18 atoms, 36 k-points): 12 s (bands at 49 k-points) and 14 s (bands at 56 k-points) on 16 vCPUs (AMD EPYC).", "Together these used 35 vCPU-minutes."]}}